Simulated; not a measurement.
{"formula": "In2O(PO4)", "space_group": "P-1", "property": "spin–orbit splittings at the band edges", "method": {"name": "r²SCAN with spin–orbit coupling", "program": "dft", "known_error": "In our tests on 11 semiconductors with no atom heavier than tellurium, r²SCAN's split-off energies were typically 5% under the measured ones (in Carrier and Wei, arXiv:cond-mat/0403409), while its gaps are usually too narrow, and its spin splittings have had only one test against measurement (Sakano et al., arXiv:1205.3005)."}, "notes": ["The bands, and so the gap, were made self-consistent with spin–orbit coupling, with no atom moved.", "The crystal has an inversion, which with time reversal keeps every level twofold, so no band's spins are split.", "Coordinates of k are in the reciprocal axes of the conventional cell.", "The remaining notes are on the crystal's structure and ground state.", "The gap in r²SCAN is typically 20 to 30% too narrow, by our tests."], "structure": {"cell": {"a": 5.259, "b": 6.369, "c": 6.832, "alpha": 107.65, "beta": 109.26, "gamma": 95.76}, "sites": [["In", "2i", 0.0693, 0.2878, 0.0127], ["In", "2i", 0.3332, 0.8689, 0.7296], ["P", "2i", 0.3341, 0.3195, 0.6042], ["O", "2i", 0.1014, 0.3063, 0.3896], ["O", "2i", 0.2087, 0.1752, 0.7112], ["O", "2i", 0.256, 0.9865, 0.0359], ["O", "2i", 0.4214, 0.7673, 0.4374], ["O", "2i", 0.4433, 0.5639, 0.7749]], "relaxed_in": "r²SCAN", "starting_structure": "a measured one from the Crystallography Open Database"}, "values": {"r²SCAN_gap_without_the_coupling_eV": 2.74, "r²SCAN_gap_with_the_coupling_eV": 2.74, "valence_top_at": "near k = (0.46, 0.36, −0.32)", "conduction_bottom_at": "zone-boundary point k = (0, 0.5, 0)", "valence_spin_splitting_meV": 0, "valence_spin_splitting_coefficient_α_eV_Å": 0, "conduction_spin_splitting_meV": 0, "conduction_spin_splitting_coefficient_α_eV_Å": 0}, "ground_state": {"method": "r²SCAN", "program": "dft", "energy_above_hull_meV_per_atom": 0, "magnetic_order": "none"}, "notes_on_the_results": {"notes": ["Without the coupling, neither edge is a threefold level that lies clear of the other bands, so no split-off energy is given."]}, "run_times": {"this_property": ["r²SCAN+SOC single point with band energies (16 atoms, 48 k-points, with a search for the band edges): 7.6 min on 16 vCPUs (AMD EPYC)."]}}